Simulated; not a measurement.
{"formula": "Mo5Pt4", "space_group": "I4/mmm", "property": "relaxed structure and formation energy", "method": {"name": "r²SCAN", "program": "dft", "known_error": "On alloys and other crystals with few anions or none in our tests, it missed measured formation enthalpies by 0.05 eV per atom and volumes by 1.5% on average. Its competing phases and elements may have used any of our builds. Put on one zero, their energies agreed within 0.13 meV per atom in nine of ten, but about one magnetic run in fifty ended in another state."}, "notes": ["A learned potential took the relaxation's first steps, and DFT finished it. No distortion of lower symmetry was looked for, except any that an order of spins or orbitals brings, so the crystal may be unstable against one.", "The values with spin–orbit coupling rest on a further run, with no atom moved. All the others leave it out.", "The hull is built from a list of measured and predicted phases of these elements, in the same method. Most of those were relaxed by a learned potential and then loosely by DFT, which in a few left the potential's cell as it was.", "In our tests the cohesive energies of 22 transition metals missed by 0.4 eV per atom on average, and a compound carries its elements' errors in proportion.", "The states at the Fermi level are averaged over about 0.1 eV.", "A label such as Mo1 counts that element's sites, in the structure's order.", "The formation energy is relative to bcc Mo and fcc Pt.", "Our list of phases has no other structure of this formula, so none was compared."], "values": {"formation_energy_eV_per_atom": -0.208, "energy_above_hull_meV_per_atom": 101, "cohesive_energy_eV_per_atom": 5.86, "band_gap_eV": 0.0, "states_at_fermi_level_per_eV_per_atom": 0.75, "unenhanced_sommerfeld_coefficient_mJ_per_K2_per_mol_of_atoms": 1.76, "density_g_per_cm3": 15.18, "volume_Å3_per_atom": 15.31, "magnetic_order": "none", "formation_energy_with_spin_orbit_eV_per_atom": -0.204, "band_gap_with_spin_orbit_eV": 0.0, "states_at_fermi_level_with_spin_orbit_per_eV_per_atom": 0.74, "dimensions_of_bonding": 3, "is_polar": false, "nearest_neighbours_Å": {"Mo–Mo": 2.7, "Mo–Pt": 2.75}, "neighbours": {"Mo1": "4 Pt at 2.75 Å and 8 Mo at 2.82 Å [cuboctahedron]", "Mo2": "6 Mo (2 at 2.70, 2 at 2.82 and 2 at 2.89 Å) and 6 Pt (4 at 2.75 and 2 at 2.77 Å) [cuboctahedron]", "Pt": "7 Mo (5 at 2.75 and 2 at 2.77 Å) and 5 Pt (4 at 2.83 and 1 at 2.92 Å) [cuboctahedron]"}, "lowest_mixture_of_other_formulas": [{"formula": "MoPt", "space_group": "Pmma", "share_of_atoms": 0.889, "formation_energy_eV_per_atom": -0.348, "structure_is_from": "the Materials Project"}, {"formula": "Mo", "share_of_atoms": 0.111}], "energy_above_that_mixture_meV_per_atom": 101}, "structure": {"cell": {"a": 8.425, "c": 3.883}, "sites": [["Mo", "2a", 0, 0, 0], ["Mo", "8h", 0.3285, 0.3285, 0], ["Pt", "8i", 0.3268, 0, 0]], "relaxed_in": "r²SCAN", "before_relaxation": {"source": "a calculated one from the Alexandria database", "space_group": "I4/mmm", "cell": {"a": 8.459, "c": 3.925}, "sites": [["Mo", "2a", 0, 0, 0], ["Mo", "8h", 0.329, 0.329, 0], ["Pt", "8i", 0.3261, 0, 0]]}}, "notes_on_the_results": {"notes": ["No lower state came from starting with parallel or opposed spins."]}, "run_times": {"relaxation_and_ground_state": ["The learned potential PET-MAD, first guess at the structure, which DFT may not use (9 atoms): 13 s on 4 vCPUs (AMD EPYC).", "r²SCAN single point, 9 runs (9 atoms): from 12 s (81 k-points, spin-polarised) to 46 s (320 k-points, spin-polarised, light settings) on 4 vCPUs (Intel Xeon), summing to 3.7 min.", "r²SCAN single point, 2 runs (18 atoms, 160 k-points, spin-polarised, light settings): 12 to 14 s each on 16 vCPUs (Intel Xeon).", "r²SCAN relaxation (9 atoms, 320 k-points, 6 steps): 21 s on 4 vCPUs (Intel Xeon).", "r²SCAN relaxation (9 atoms, 648 k-points, 4 steps): 19 s on 16 vCPUs (Intel Xeon).", "r²SCAN single point with band energies (9 atoms, 320 k-points, bands at 159 k-points): 6 s on 16 vCPUs (AMD EPYC).", "r²SCAN single point with density of states (9 atoms, 192 k-points, 1,536-point k-mesh for the density of states): 33 s on 4 vCPUs (Intel Xeon).", "r²SCAN+SOC single point with density of states (9 atoms, 192 k-points, 1,536-point k-mesh for the density of states): 29 s on 16 vCPUs (Intel Xeon).", "Together these used 41 vCPU-minutes."]}}